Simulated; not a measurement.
{"material": "amorphous B₂O₃ on SiGe", "family": "amorphous insulators on silicon, germanium and other cubic channels", "design": {"channel": "SiGe", "host": "B", "guest": null, "share": 0.3, "nitrogen": 0}, "what": "one periodic stack of amorphous B₂O₃ and SiGe(001), with two interfaces", "formula": "B60Ge44O106Si44", "method": "A stack is periodic, with two abrupt interfaces on SiGe(001), and has no native oxide, interlayer, hydrogen or fixed charge. The insulator has just enough extra anions to take the electrons of the faces' cut bonds. The channel is an unstrained, ordered cell of eight atoms, and not a random alloy. The insulator was melted and quenched between the faces by the learned potential PET-MAD, with every mass set to 25 u, under restraints that keep the channel whole, its back bonds free of anions, the anions apart and the film unpolarised. Then r²SCAN relaxed it for up to about eight steps at one k-point, with the channel's inner planes held, and lined up the two sides by the potentials at their atoms. The insulator's edges are medians over 6 cells of the glass alone, which PET-MAD quenched and r²SCAN relaxed. They are from PBE0 with 1/ε∞ of exact exchange, in one snapshot of PET-MAD's zero-point and 300 K vibrations. The channel's edges are HSE06's at r²SCAN's lattice, with the valence edge raised as spin–orbit coupling raises r²SCAN's. The code is our DFT code, but for the channel's lattice and spin–orbit shift and the glass's ε∞, which are VASP's.", "check_against_measurements": {"summary": "This method failed its check, against internal photoemission from one group on 12 channels and photoemission from seven groups on silicon. Between channels, a change in the insulator's conduction edge over the channel's valence edge was 0.68 eV off (root mean square), where 0.5 was allowed and predicting no change gives 0.70. A change of insulator was 0.69 eV off for electrons, against 0.64, and 0.87 for holes, against 0.92. Without silica, both were about twice as far off as predicting no change. Against internal photoemission, the conduction edges of insulators other than silica lay 0.5 eV too low on silicon, on average, and 0.5 eV too high on germanium. Barriers for holes were 0.7 eV too high on average, and Al₂O₃'s and HfO₂'s on silicon 0.9 to 2.3 eV too high. Nine of the alloy channels weren't compared, SiGe among them. The channel's gap, which the barrier for electrons subtracts, is unchecked, as are the density, the permittivity and the bonds.", "properties": {}}, "caveats": ["The potential feels no long-range field, and it sets where the ions near the interface end up, and so the interface's dipole. Melting eight pairs again in r²SCAN moved their mean barriers by up to 0.7 eV, and the standard errors leave that out.", "A stack has a gap if r²SCAN gives it over 0.3 eV at its one k-point. The others are averaged in, and the mean is unsound if they are the majority.", "By our own rule, a cell is partly crystallised if its cations' strongest Bragg peak is over half a perfect crystal's. Glassy ones have 0.15 to 0.4 of it, and some lie between.", "The hybrid's gaps of these glasses can miss those of real films by about 2 eV either way. Silica's is 9.9 eV against a measured 8.9 (Afanas'ev and Stesmans, 2000)."], "this_stack": {"electron_barrier_ev": 4.038, "hole_barrier_ev": 5.465, "r2scan_gap_at_one_k_point_ev": 1.098}, "mean_of_all_stacks": {"electron_barrier_ev": 4.162, "hole_barrier_ev": 5.341, "percent_with_a_gap": 90.0}, "partly_crystallised": false, "strongest_bragg_peak_of_the_cations": 0.152, "mean_atom_of_the_channel_faces": {"bonds_to_insulator_anions": 2.062, "bonds_to_insulator_cations": 0.0, "bonds_along_the_face": 0.0, "share_with_under_four_bonds": 0.0}, "largest_force_left_ev_angstrom": 0.184, "quench_ps": 13.8, "structure_from_learned_potential": {"lattice_angstrom": [[11.106, 0.0, 0.0], [0.0, 11.106, 0.0], [0.0, 0.0, 33.362]], "sites_fractional": [["Si", 0.9684, 0.9958, 0.4165], ["Ge", 0.2762, 0.2548, 0.4151], ["Si", 0.0339, 0.5219, 0.4203], ["Ge", 0.2366, 0.7361, 0.4142], ["Si", 0.5221, 0.0148, 0.41], ["Ge", 0.7317, 0.2119, 0.4118], ["Si", 0.4758, 0.4691, 0.418], ["Ge", 0.7759, 0.7729, 0.4178], ["Si", 0.1226, 0.3712, 0.3782], ["Ge", 0.3883, 0.1263, 0.37], ["Si", 0.1182, 0.8847, 0.3781], ["Ge", 0.3813, 0.6181, 0.3753], ["Si", 0.6219, 0.3729, 0.3772], ["Ge", 0.8747, 0.1162, 0.3678], ["Si", 0.6267, 0.8689, 0.3737], ["Ge", 0.8887, 0.6231, 0.3781], ["Si", 0.0041, 0.2513, 0.3336], ["Ge", 0.2465, 0.0012, 0.3341], ["Si", 0.0046, 0.7533, 0.3345], ["Ge", 0.2452, 0.4971, 0.3341], ["Si", 0.5085, 0.2554, 0.3315], ["Ge", 0.7422, 0.9935, 0.33], ["Si", 0.5021, 0.7459, 0.3336], ["Ge", 0.7496, 0.5022, 0.3363], ["Si", 0.1223, 0.125, 0.2913], ["Ge", 0.3778, 0.375, 0.2913], ["Si", 0.1223, 0.625, 0.2913], ["Ge", 0.3778, 0.875, 0.2913], ["Si", 0.6223, 0.125, 0.2913], ["Ge", 0.8778, 0.375, 0.2913], ["Si", 0.6223, 0.625, 0.2913], ["Ge", 0.8778, 0.875, 0.2913], ["Si", 0.0027, 0.0, 0.2497], ["Ge", 0.2472, 0.25, 0.2497], ["Si", 0.0027, 0.5, 0.2497], ["Ge", 0.2472, 0.75, 0.2497], ["Si", 0.5027, 0.0, 0.2497], ["Ge", 0.7472, 0.25, 0.2497], ["Si", 0.5027, 0.5, 0.2497], ["Ge", 0.7472, 0.75, 0.2497], ["Si", 0.1223, 0.375, 0.2081], ["Ge", 0.3778, 0.125, 0.2081], ["Si", 0.1223, 0.875, 0.2081], ["Ge", 0.3778, 0.625, 0.2081], ["Si", 0.6223, 0.375, 0.2081], ["Ge", 0.8778, 0.125, 0.2081], ["Si", 0.6223, 0.875, 0.2081], ["Ge", 0.8778, 0.625, 0.2081], ["Si", 0.0027, 0.25, 0.1664], ["Ge", 0.2472, 0.0, 0.1664], ["Si", 0.0027, 0.75, 0.1664], ["Ge", 0.2472, 0.5, 0.1664], ["Si", 0.5027, 0.25, 0.1664], ["Ge", 0.7472, 0.0, 0.1664], ["Si", 0.5027, 0.75, 0.1664], ["Ge", 0.7472, 0.5, 0.1664], ["Si", 0.1223, 0.125, 0.1248], ["Ge", 0.3778, 0.375, 0.1248], ["Si", 0.1223, 0.625, 0.1248], ["Ge", 0.3778, 0.875, 0.1248], ["Si", 0.6223, 0.125, 0.1248], ["Ge", 0.8778, 0.375, 0.1248], ["Si", 0.6223, 0.625, 0.1248], ["Ge", 0.8778, 0.875, 0.1248], ["Si", 0.0018, 0.0033, 0.0824], ["Ge", 0.2465, 0.2511, 0.0808], ["Si", 0.0043, 0.4935, 0.0827], ["Ge", 0.2494, 0.7524, 0.0831], ["Si", 0.5022, 0.9995, 0.0848], ["Ge", 0.7542, 0.2465, 0.0825], ["Si", 0.5035, 0.4974, 0.0825], ["Ge", 0.7476, 0.752, 0.0849], ["Si", 0.1097, 0.3643, 0.0363], ["Ge", 0.3912, 0.1299, 0.0426], ["Si", 0.1321, 0.8846, 0.0412], ["Ge", 0.3859, 0.6327, 0.0419], ["Si", 0.6292, 0.3753, 0.0412], ["Ge", 0.8993, 0.1427, 0.0387], ["Si", 0.6207, 0.8748, 0.0443], ["Ge", 0.8841, 0.6301, 0.046], ["Si", 0.0856, 0.2458, 0.9742], ["Ge", 0.2646, 0.0128, 0.9984], ["Si", 0.0145, 0.7473, 0.0063], ["Ge", 0.2281, 0.5272, 0.0054], ["Si", 0.5346, 0.2291, 0.0005], ["Ge", 0.7362, 0.0226, 0.0083], ["Si", 0.5319, 0.7325, 0.0004], ["Ge", 0.7417, 0.5269, 0.0034], ["O", 0.287, 0.0936, 0.7171], ["O", 0.2887, 0.4943, 0.9574], ["O", 0.0627, 0.1885, 0.6512], ["O", 0.448, 0.2259, 0.726], ["O", 0.7194, 0.1481, 0.5922], ["O", 0.3751, 0.1815, 0.8404], ["O", 0.0762, 0.5695, 0.7889], ["O", 0.4285, 0.9451, 0.4388], ["O", 0.8208, 0.4795, 0.9602], ["O", 0.7174, 0.7358, 0.4656], ["O", 0.3086, 0.2557, 0.6719], ["B", 0.4046, 0.8513, 0.7271], ["B", 0.8033, 0.4708, 0.7516], ["O", 0.5503, 0.0051, 0.6862], ["O", 0.0682, 0.878, 0.8674], ["B", 0.5515, 0.46, 0.8418], ["B", 0.1083, 0.618, 0.561], ["B", 0.9432, 0.7761, 0.5448], ["B", 0.5618, 0.6759, 0.8322], ["B", 0.0165, 0.9567, 0.5745], ["B", 0.2322, 0.9462, 0.5387], ["O", 0.6712, 0.0338, 0.7427], ["B", 0.3092, 0.0567, 0.6165], ["O", 0.9364, 0.801, 0.9692], ["O", 0.1335, 0.6228, 0.4314], ["B", 0.05, 0.6664, 0.7058], ["O", 0.3104, 0.474, 0.564], ["B", 0.8677, 0.2241, 0.8733], ["O", 0.6232, 0.2765, 0.7582], ["B", 0.0746, 0.6496, 0.9383], ["B", 0.0873, 0.0909, 0.6279], ["O", 0.5172, 0.748, 0.8621], ["O", 0.1672, 0.2117, 0.8531], ["B", 0.5618, 0.8499, 0.8799], ["O", 0.9228, 0.8863, 0.5623], ["O", 0.7591, 0.2818, 0.8726], ["B", 0.1726, 0.0847, 0.7316], ["O", 0.7766, 0.7529, 0.7533], ["B", 0.2109, 0.7563, 0.749], ["O", 0.9905, 0.5727, 0.9258], ["O", 0.4593, 0.8553, 0.5011], ["B", 0.6755, 0.4149, 0.5986], ["O", 0.1894, 0.6185, 0.5296], ["O", 0.035, 0.9863, 0.8077], ["O", 0.8789, 0.1152, 0.8929], ["O", 0.0001, 0.0426, 0.6034], ["O", 0.3823, 0.872, 0.6871], ["O", 0.87, 0.8916, 0.845], ["O", 0.6068, 0.3271, 0.5801], ["O", 0.964, 0.2085, 0.9497], ["B", 0.7669, 0.7448, 0.5031], ["O", 0.538, 0.5214, 0.4584], ["O", 0.9624, 0.276, 0.8551], ["B", 0.4608, 0.2583, 0.8543], ["O", 0.9149, 0.4405, 0.527], ["B", 0.0903, 0.4519, 0.7991], ["O", 0.4927, 0.3559, 0.8322], ["B", 0.8839, 0.5084, 0.9264], ["B", 0.9641, 0.261, 0.6559], ["O", 0.7783, 0.4571, 0.5806], ["O", 0.5715, 0.5827, 0.5243], ["O", 0.2442, 0.1729, 0.4589], ["O", 0.4116, 0.0157, 0.6339], ["O", 0.1212, 0.9775, 0.7417], ["B", 0.885, 0.7938, 0.7398], ["O", 0.6323, 0.6354, 0.9859], ["O", 0.4385, 0.4128, 0.6458], ["O", 0.3394, 0.9677, 0.9535], ["O", 0.6924, 0.7524, 0.5361], ["O", 0.9706, 0.9944, 0.9428], ["O", 0.7325, 0.5485, 0.7735], ["B", 0.8221, 0.2116, 0.6005], ["O", 0.9733, 0.3604, 0.6786], ["B", 0.2883, 0.1244, 0.4933], ["B", 0.7493, 0.9191, 0.8425], ["O", 0.9754, 0.4719, 0.4612], ["B", 0.393, 0.8628, 0.4669], ["B", 0.5523, 0.2906, 0.7256], ["O", 0.1714, 0.1313, 0.9797], ["O", 0.5067, 0.895, 0.7454], ["O", 0.4626, 0.7937, 0.9635], ["O", 0.7782, 0.1593, 0.7866], ["O", 0.8208, 0.2373, 0.4555], ["O", 0.4916, 0.7496, 0.5608], ["B", 0.0265, 0.9556, 0.7679], ["B", 0.7501, 0.4039, 0.8765], ["O", 0.3195, 0.8734, 0.5551], ["O", 0.9486, 0.7328, 0.7118], ["O", 0.1082, 0.6487, 0.9812], ["O", 0.6511, 0.7164, 0.8077], ["B", 0.1435, 0.2682, 0.7651], ["O", 0.1233, 0.5373, 0.5918], ["O", 0.9892, 0.0937, 0.4526], ["O", 0.6982, 0.9767, 0.811], ["B", 0.9573, 0.4711, 0.6946], ["O", 0.5898, 0.3657, 0.6954], ["B", 0.4464, 0.9622, 0.6688], ["B", 0.3492, 0.1955, 0.7046], ["B", 0.2255, 0.4687, 0.5942], ["O", 0.124, 0.9411, 0.5563], ["O", 0.1622, 0.7088, 0.7155], ["O", 0.3749, 0.3723, 0.4312], ["B", 0.4074, 0.1482, 0.5545], ["O", 0.5252, 0.1372, 0.5644], ["B", 0.6178, 0.204, 0.5787], ["B", 0.2638, 0.2128, 0.8269], ["O", 0.8468, 0.4695, 0.8903], ["O", 0.316, 0.1211, 0.5808], ["O", 0.333, 0.3414, 0.9111], ["O", 0.0177, 0.6978, 0.5637], ["O", 0.328, 0.7899, 0.751], ["B", 0.1024, 0.7648, 0.8766], ["O", 0.6199, 0.1061, 0.4302], ["O", 0.5085, 0.565, 0.8269], ["O", 0.1296, 0.7342, 0.9162], ["B", 0.4913, 0.5494, 0.4955], ["B", 0.7205, 0.6708, 0.7771], ["B", 0.7409, 0.2655, 0.7697], ["B", 0.5857, 0.6952, 0.5404], ["O", 0.0448, 0.5558, 0.6881], ["B", 0.3309, 0.3541, 0.6485], ["B", 0.0804, 0.2973, 0.8492], ["O", 0.1093, 0.6742, 0.8492], ["B", 0.9353, 0.1991, 0.4653], ["O", 0.3001, 0.7859, 0.4602], ["O", 0.5081, 0.2408, 0.8926], ["O", 0.3752, 0.1799, 0.516], ["O", 0.8879, 0.7465, 0.5094], ["O", 0.2464, 0.0124, 0.5043], ["O", 0.084, 0.3743, 0.7674], ["O", 0.6429, 0.4575, 0.6351], ["O", 0.8783, 0.8911, 0.4317], ["B", 0.5543, 0.409, 0.6591], ["B", 0.2546, 0.3931, 0.9373], ["O", 0.8202, 0.3577, 0.7674], ["B", 0.7164, 0.0534, 0.7802], ["O", 0.1502, 0.7647, 0.7857], ["O", 0.1114, 0.4126, 0.837], ["B", 0.4291, 0.8921, 0.9405], ["O", 0.9998, 0.2763, 0.4889], ["O", 0.86, 0.5043, 0.7177], ["B", 0.8918, 0.9123, 0.9576], ["B", 0.9874, 0.921, 0.8391], ["O", 0.9232, 0.9012, 0.7554], ["B", 0.9623, 0.3944, 0.4928], ["O", 0.4696, 0.2872, 0.9618], ["O", 0.1436, 0.3433, 0.9431], ["O", 0.1049, 0.1872, 0.7379], ["O", 0.198, 0.0376, 0.6322], ["B", 0.2913, 0.5484, 0.5318], ["B", 0.5772, 0.9761, 0.7253], ["B", 0.8581, 0.3879, 0.5591], ["O", 0.8807, 0.2711, 0.5693], ["O", 0.8556, 0.2287, 0.639], ["O", 0.245, 0.2431, 0.7878], ["O", 0.2371, 0.3928, 0.6257], ["B", 0.4224, 0.8274, 0.5393], ["O", 0.6295, 0.1264, 0.9871], ["O", 0.4866, 0.9124, 0.9054], ["B", 0.4392, 0.2871, 0.922], ["O", 0.7742, 0.939, 0.964], ["B", 0.9376, 0.1057, 0.9283], ["B", 0.1119, 0.6712, 0.8085], ["O", 0.3697, 0.551, 0.5004], ["O", 0.6502, 0.4667, 0.8666], ["O", 0.6775, 0.8873, 0.8741]]}, "structure_after_r2scan": {"lattice_angstrom": [[11.106, 0.0, 0.0], [0.0, 11.106, 0.0], [0.0, 0.0, 33.362]], "sites_fractional": [["Si", 0.9619, 0.9919, 0.4162], ["Ge", 0.2706, 0.2559, 0.411], ["Si", 0.0296, 0.5207, 0.42], ["Ge", 0.2327, 0.7331, 0.4138], ["Si", 0.5173, 0.0127, 0.4088], ["Ge", 0.7254, 0.2095, 0.4118], ["Si", 0.4701, 0.466, 0.4173], ["Ge", 0.7692, 0.7718, 0.4171], ["Si", 0.1179, 0.3716, 0.3772], ["Ge", 0.3853, 0.1251, 0.3687], ["Si", 0.1157, 0.8833, 0.3791], ["Ge", 0.3787, 0.6183, 0.3754], ["Si", 0.6196, 0.3714, 0.3777], ["Ge", 0.8708, 0.1165, 0.3682], ["Si", 0.6238, 0.8678, 0.3733], ["Ge", 0.8843, 0.6225, 0.3785], ["Si", 0.0009, 0.2498, 0.3329], ["Ge", 0.2437, 0.9978, 0.3335], ["Si", 0.0024, 0.7524, 0.3347], ["Ge", 0.2442, 0.4963, 0.3335], ["Si", 0.5073, 0.2545, 0.331], ["Ge", 0.7407, 0.9919, 0.3297], ["Si", 0.5002, 0.7447, 0.3331], ["Ge", 0.7479, 0.5, 0.3359], ["Si", 0.1223, 0.125, 0.2913], ["Ge", 0.3778, 0.375, 0.2913], ["Si", 0.1223, 0.625, 0.2913], ["Ge", 0.3778, 0.875, 0.2913], ["Si", 0.6223, 0.125, 0.2913], ["Ge", 0.8778, 0.375, 0.2913], ["Si", 0.6223, 0.625, 0.2913], ["Ge", 0.8778, 0.875, 0.2913], ["Si", 0.0027, 0.0, 0.2497], ["Ge", 0.2472, 0.25, 0.2497], ["Si", 0.0027, 0.5, 0.2497], ["Ge", 0.2472, 0.75, 0.2497], ["Si", 0.5027, 0.0, 0.2497], ["Ge", 0.7472, 0.25, 0.2497], ["Si", 0.5027, 0.5, 0.2497], ["Ge", 0.7472, 0.75, 0.2497], ["Si", 0.1223, 0.375, 0.2081], ["Ge", 0.3778, 0.125, 0.2081], ["Si", 0.1223, 0.875, 0.2081], ["Ge", 0.3778, 0.625, 0.2081], ["Si", 0.6223, 0.375, 0.2081], ["Ge", 0.8778, 0.125, 0.2081], ["Si", 0.6223, 0.875, 0.2081], ["Ge", 0.8778, 0.625, 0.2081], ["Si", 0.0027, 0.25, 0.1664], ["Ge", 0.2472, 0.0, 0.1664], ["Si", 0.0027, 0.75, 0.1664], ["Ge", 0.2472, 0.5, 0.1664], ["Si", 0.5027, 0.25, 0.1664], ["Ge", 0.7472, 0.0, 0.1664], ["Si", 0.5027, 0.75, 0.1664], ["Ge", 0.7472, 0.5, 0.1664], ["Si", 0.1223, 0.125, 0.1248], ["Ge", 0.3778, 0.375, 0.1248], ["Si", 0.1223, 0.625, 0.1248], ["Ge", 0.3778, 0.875, 0.1248], ["Si", 0.6223, 0.125, 0.1248], ["Ge", 0.8778, 0.375, 0.1248], ["Si", 0.6223, 0.625, 0.1248], ["Ge", 0.8778, 0.875, 0.1248], ["Si", 0.9984, 0.0058, 0.0828], ["Ge", 0.2467, 0.2507, 0.0808], ["Si", 0.9999, 0.4964, 0.0815], ["Ge", 0.2477, 0.7541, 0.0839], ["Si", 0.5014, 1.0, 0.0849], ["Ge", 0.7515, 0.248, 0.0831], ["Si", 0.4989, 0.5011, 0.083], ["Ge", 0.7491, 0.7506, 0.0842], ["Si", 0.1098, 0.3653, 0.0362], ["Ge", 0.3906, 0.1287, 0.0415], ["Si", 0.1292, 0.8852, 0.042], ["Ge", 0.3845, 0.6399, 0.042], ["Si", 0.6223, 0.3757, 0.0426], ["Ge", 0.9017, 0.1501, 0.0392], ["Si", 0.6243, 0.8793, 0.0447], ["Ge", 0.8819, 0.6312, 0.0414], ["Si", 0.091, 0.2525, 0.9747], ["Ge", 0.2588, 0.0115, 0.9988], ["Si", 0.0185, 0.7513, 0.0031], ["Ge", 0.2311, 0.529, 0.0061], ["Si", 0.5365, 0.2285, 0.0004], ["Ge", 0.7424, 0.0257, 0.0094], ["Si", 0.5299, 0.7421, 0.0015], ["Ge", 0.728, 0.5241, 0.0036], ["O", 0.26, 0.0782, 0.7193], ["O", 0.2963, 0.4973, 0.9585], ["O", 0.0374, 0.1778, 0.6498], ["O", 0.4389, 0.1847, 0.7238], ["O", 0.7051, 0.1193, 0.5811], ["O", 0.3671, 0.1791, 0.8427], ["O", 0.0971, 0.5679, 0.7876], ["O", 0.421, 0.9434, 0.4371], ["O", 0.7677, 0.4653, 0.9556], ["O", 0.7037, 0.7385, 0.4647], ["O", 0.2809, 0.2551, 0.6804], ["B", 0.4321, 0.8068, 0.7038], ["B", 0.7891, 0.4353, 0.758], ["O", 0.559, 0.998, 0.6738], ["O", 0.9896, 0.8001, 0.8682], ["B", 0.5359, 0.4596, 0.8373], ["B", 0.0972, 0.5999, 0.5614], ["B", 0.9292, 0.758, 0.545], ["B", 0.5423, 0.6694, 0.8256], ["B", 0.0024, 0.9448, 0.5721], ["B", 0.2126, 0.9466, 0.5335], ["O", 0.6965, 0.9848, 0.7269], ["B", 0.2969, 0.0712, 0.6114], ["O", 0.9581, 0.8152, 0.9643], ["O", 0.1316, 0.6187, 0.4316], ["B", 0.0575, 0.6086, 0.7062], ["O", 0.3, 0.4573, 0.567], ["B", 0.866, 0.2528, 0.8747], ["O", 0.6192, 0.2175, 0.7551], ["B", 0.055, 0.627, 0.9392], ["B", 0.0716, 0.0844, 0.6256], ["O", 0.493, 0.7461, 0.8529], ["O", 0.1587, 0.215, 0.8543], ["B", 0.5282, 0.8493, 0.8725], ["O", 0.9119, 0.8667, 0.5638], ["O", 0.7578, 0.3073, 0.8674], ["B", 0.149, 0.0693, 0.7362], ["O", 0.7832, 0.6981, 0.7506], ["B", 0.2546, 0.6942, 0.733], ["O", 0.9537, 0.5614, 0.9429], ["O", 0.4467, 0.8663, 0.5015], ["B", 0.6613, 0.386, 0.5995], ["O", 0.1798, 0.5981, 0.5306], ["O", 0.0332, 0.9312, 0.8129], ["O", 0.869, 0.1438, 0.8937], ["O", 0.9879, 0.0261, 0.6026], ["O", 0.3871, 0.8698, 0.6715], ["O", 0.8355, 0.9174, 0.8417], ["O", 0.5894, 0.2996, 0.5821], ["O", 0.9669, 0.2216, 0.9504], ["B", 0.7492, 0.7418, 0.5027], ["O", 0.527, 0.5185, 0.4588], ["O", 0.9674, 0.3111, 0.8632], ["B", 0.4567, 0.2559, 0.8539], ["O", 0.8963, 0.429, 0.5255], ["B", 0.1002, 0.4525, 0.8009], ["O", 0.4847, 0.3502, 0.8295], ["B", 0.8486, 0.5103, 0.9289], ["B", 0.9285, 0.2343, 0.6537], ["O", 0.7606, 0.4298, 0.5799], ["O", 0.5555, 0.5833, 0.5246], ["O", 0.2269, 0.1674, 0.4526], ["O", 0.4034, 0.0443, 0.6297], ["O", 0.0996, 0.9602, 0.7448], ["B", 0.8942, 0.7426, 0.7418], ["O", 0.624, 0.639, 0.9875], ["O", 0.4273, 0.3904, 0.6501], ["O", 0.3211, 0.9579, 0.9526], ["O", 0.6715, 0.7564, 0.5347], ["O", 0.9695, 0.0093, 0.937], ["O", 0.7187, 0.5134, 0.78], ["B", 0.8048, 0.1838, 0.5927], ["O", 0.9109, 0.3223, 0.681], ["B", 0.2714, 0.1227, 0.4872], ["B", 0.7148, 0.9198, 0.8345], ["O", 0.9697, 0.4739, 0.4616], ["B", 0.3863, 0.8641, 0.466], ["B", 0.5451, 0.2463, 0.7243], ["O", 0.1688, 0.132, 0.9798], ["O", 0.542, 0.8362, 0.72], ["O", 0.4683, 0.8029, 0.9629], ["O", 0.7903, 0.1095, 0.7744], ["O", 0.813, 0.2336, 0.4562], ["O", 0.4692, 0.7501, 0.5593], ["B", 0.0202, 0.916, 0.7723], ["B", 0.7367, 0.4271, 0.8729], ["O", 0.2964, 0.8746, 0.5526], ["O", 0.971, 0.6912, 0.7152], ["O", 0.1111, 0.6519, 0.9781], ["O", 0.6417, 0.6996, 0.8034], ["B", 0.1302, 0.2575, 0.7693], ["O", 0.1112, 0.5224, 0.5933], ["O", 0.9797, 0.0878, 0.453], ["O", 0.6717, 0.9455, 0.797], ["B", 0.9328, 0.4286, 0.6993], ["O", 0.5826, 0.329, 0.6965], ["B", 0.4486, 0.9688, 0.658], ["B", 0.3275, 0.1766, 0.7076], ["B", 0.2144, 0.4552, 0.597], ["O", 0.1001, 0.9474, 0.5481], ["O", 0.1775, 0.6381, 0.7079], ["O", 0.3686, 0.3696, 0.4301], ["B", 0.39, 0.1485, 0.5474], ["O", 0.5072, 0.1231, 0.5552], ["B", 0.6013, 0.1798, 0.5727], ["B", 0.2569, 0.2102, 0.8285], ["O", 0.8257, 0.4999, 0.8892], ["O", 0.2994, 0.1312, 0.5751], ["O", 0.3437, 0.3521, 0.91], ["O", 0.0067, 0.6796, 0.5624], ["O", 0.3695, 0.7168, 0.7209], ["B", 0.0858, 0.7241, 0.8704], ["O", 0.6143, 0.1029, 0.4299], ["O", 0.4867, 0.5591, 0.8201], ["O", 0.1104, 0.6681, 0.9064], ["B", 0.4787, 0.5412, 0.4958], ["B", 0.7142, 0.6373, 0.7773], ["B", 0.7384, 0.218, 0.7661], ["B", 0.566, 0.6975, 0.5396], ["O", 0.0321, 0.4969, 0.6911], ["B", 0.3145, 0.3434, 0.6541], ["B", 0.085, 0.3125, 0.8537], ["O", 0.1608, 0.7025, 0.8391], ["B", 0.9284, 0.1954, 0.4646], ["O", 0.2996, 0.7797, 0.46], ["O", 0.5107, 0.2406, 0.8911], ["O", 0.356, 0.1826, 0.5096], ["O", 0.869, 0.7297, 0.5107], ["O", 0.2343, 0.0099, 0.4991], ["O", 0.0726, 0.3652, 0.7731], ["O", 0.6324, 0.4266, 0.6367], ["O", 0.8722, 0.8878, 0.4319], ["B", 0.5445, 0.379, 0.6613], ["B", 0.2644, 0.3978, 0.9374], ["O", 0.802, 0.3201, 0.7715], ["B", 0.7203, 0.0089, 0.7663], ["O", 0.2301, 0.7246, 0.7725], ["O", 0.1279, 0.4224, 0.8392], ["B", 0.4134, 0.8872, 0.9388], ["O", 0.9956, 0.2749, 0.4865], ["O", 0.8516, 0.4747, 0.7261], ["B", 0.9017, 0.9233, 0.9551], ["B", 0.9513, 0.8832, 0.8402], ["O", 0.9239, 0.8466, 0.7612], ["B", 0.9529, 0.3908, 0.4913], ["O", 0.4725, 0.2837, 0.9609], ["O", 0.1557, 0.3428, 0.9423], ["O", 0.0837, 0.1717, 0.7454], ["O", 0.1886, 0.046, 0.6278], ["B", 0.2813, 0.528, 0.5336], ["B", 0.6004, 0.9377, 0.7073], ["B", 0.8413, 0.368, 0.5562], ["O", 0.8664, 0.2497, 0.5638], ["O", 0.8299, 0.198, 0.632], ["O", 0.238, 0.2349, 0.7889], ["O", 0.2252, 0.3849, 0.6299], ["B", 0.4033, 0.8314, 0.5381], ["O", 0.635, 0.1291, 0.9874], ["O", 0.4519, 0.8986, 0.9003], ["B", 0.4454, 0.2901, 0.9212], ["O", 0.7854, 0.9407, 0.9656], ["B", 0.9352, 0.1243, 0.9273], ["B", 0.162, 0.6668, 0.8003], ["O", 0.3588, 0.527, 0.5021], ["O", 0.6312, 0.4796, 0.8628], ["O", 0.6364, 0.9028, 0.8654]]}, "definitions": "The barrier for holes is the channel's valence edge less the insulator's, and that for electrons is the insulator's conduction edge less the channel's. By our own rule, the glass's valence edge passes over one filled level for every 20 anions, which in oxides usually puts it 0.2 to 0.7 eV under the highest, and with nitrogen can put it further. Its conduction edge passes over up to as many empty levels that are spread over fewer than ten atoms.", "run_times": ["r²SCAN and HSE06 on the channel's crystal in our DFT code (8 atoms): 40 s on 16 vCPUs (AMD EPYC).", "melt, quench and vibrations of the glass with PET-MAD, 6 runs (130 atoms): 1,594 to 1,760 s each on 4 vCPUs (Intel Xeon).", "r²SCAN relaxation of the glass in our DFT code, 6 runs (130 atoms): 505 to 1,236 s each on 16 vCPUs (AMD EPYC, Intel Xeon).", "levels of the glass in our DFT code, once with HSE06 and twice with dielectric-dependent PBE0, 6 runs (130 atoms): 222 to 370 s each on 16 vCPUs (AMD EPYC, Intel Xeon).", "melt and quench of the insulator on the channel with PET-MAD, 10 runs (254 atoms): 621 to 2,424 s each on 16 vCPUs (AMD EPYC, Intel Xeon).", "r²SCAN relaxation of the stack in our DFT code, 10 runs (254 atoms): 143 to 361 s each on 16 vCPUs (AMD EPYC, Intel Xeon)."]}